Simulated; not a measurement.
{"formula": "Dy3NiGaSe7", "space_group": "P6_3", "property": "orbital make-up of the electronic states", "method": {"name": "r²SCAN, with Löwdin's projections of the states", "program": "our DFT code", "known_error": "In our tests on 61 crystals, our DFT code and VASP agreed within 0.05 eV on a centre and 1 point on a share nine times in ten, but another choice of orbitals often changes a share by 10 to 60% of itself, and typically moves a centre by 0.1 eV, or by 0.3 for an early metal's d and 0.7 for a metal's p."}, "notes": ["Our DFT code projects the states on free atoms' orbitals, made orthogonal by Löwdin's method, and our own script averages over energy, so counts and shares are approximate.", "A shell's centre is the mean energy of the middle 80% of its filled states, over all its element's atoms, and its marks are the means around their 10% and 90% points. Its count includes its share of the bonds, so a formally empty shell has one too.", "Energies are from the valence-band top, and states are counted down to −12 eV, or −17 for Dy 5d, Ga 4s, Ga 4p and Se 4p. A shell may have gaps between its marks, so its centre is a mean and needn't be a level. Weight in a distant band can pull a mark far out, and the centre too.", "The shares of the highest filled and the lowest empty state are means over any states that are degenerate with them. Those within 0.3 eV can differ, since a flatter band nearby can outweigh that state.", "The rest of the states lies in shells that aren't named, such as most elements' outer s, or in no orbital, as between the atoms. Most metals' empty p shells aren't projected on, so their neighbours' counts and shares take in part of that weight.", "The d shell of Dy is wide enough to take in part of the neighbours' states, so its weight in the filled states can be too high.", "These states are calculated without spin–orbit coupling, which would split Se 4p.", "The remaining notes are on the crystal's structure and ground state.", "Dy is calculated as trivalent, with its 4f electrons held in the core, so their moment and levels are left out. Its PAW file is pslibrary's, regenerated with an added f projector that was set by agreement with VASP.", "r²SCAN can choose the wrong magnetic order, or give one to a crystal that really has none."], "caution": "The crystal's structure or ground state is in some doubt; see the notes after the results.", "values": {"filled_shells": {"Dy 5d": {"electrons_per_atom": 1.8, "centre_eV": null, "lower_mark_eV": null, "upper_mark_eV": -1.1}, "Ni 3d": {"electrons_per_atom": 8.5, "centre_eV": -2.31, "lower_mark_eV": -4.1, "upper_mark_eV": -1.0}, "Ga 4s": {"electrons_per_atom": 1.0, "centre_eV": -7.45, "lower_mark_eV": -13.3, "upper_mark_eV": -4.1}, "Ga 4p": {"electrons_per_atom": 1.8, "centre_eV": null, "lower_mark_eV": null, "upper_mark_eV": -1.6}, "Se 4p": {"electrons_per_atom": 4.7, "centre_eV": -2.47, "lower_mark_eV": -4.6, "upper_mark_eV": -0.8}}, "shares_within_0.3_eV_of_the_valence_band_top_percent": {"Se 4p": 80, "Ni 3d": 12, "Dy 5d": 5, "the rest": 3}, "shares_within_0.3_eV_of_the_conduction_band_bottom_percent": {"Ni 3d": 60, "Se 4p": 25, "Dy 5d": 10, "the rest": 5}, "shares_of_the_highest_filled_state_percent": {"Se 4p": 85, "Ni 3d": 9, "Dy 5d": 3, "Ga 4p": 1, "the rest": 2}, "shares_of_the_lowest_empty_state_percent": {"Ni 3d": 62, "Se 4p": 21, "Dy 5d": 10, "Ga 4p": 1, "the rest": 6}}, "structure": {"cell": {"a": 9.965, "c": 6.469}, "sites": [["Dy", "6c", 0.1597, 0.376, 0], ["Ni", "2a", 0, 0, 0.1676], ["Ga", "2b", "1/3", "2/3", 0.5761], ["Se", "2b", "1/3", "2/3", 0.2079], ["Se", "6c", 0.0841, 0.5631, 0.7327], ["Se", "6c", 0.1047, 0.235, 0.404]], "relaxed_in": "r²SCAN", "starting_structure": "a calculated one from the Materials Project"}, "ground_state": {"method": "r²SCAN", "program": "our DFT code", "energy_above_hull_meV_per_atom": 26, "magnetic_order_without_4f_moments": "antiferromagnetic"}, "notes_on_the_results": {"notes": ["Part of Dy 5d lies far down, among the s bands, which pull its lower mark down to −11.7 eV, and can pull its centre too, which comes out at −3.49 eV, so neither is given as a value.", "Part of Ga 4p lies far down, among the s bands, which pull its lower mark down to −12.6 eV, and can pull its centre too, which comes out at −5.99 eV, so neither is given as a value.", "The remaining notes are on the crystal's structure and ground state.", "Without a U, the gap in r²SCAN of a compound with moments on an open d shell can be several times too narrow."]}, "run_times": {"this_property": ["Our DFT code, r²SCAN single point with density of states (48 atoms, 36 k-points, 216-point k-mesh for the density of states, spin-polarised): 45 min on 16 vCPUs (AMD EPYC)."]}}